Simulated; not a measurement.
{"material": "Rh(111) on PtCoO₂(11−20) (delafossite structure)", "family": "metal films on metallic oxides", "design": {"metal": "Rh(111)", "substrate": "PtCoO2(11-20)"}, "interface": "Rh(111) on PtCoO₂(11−20) (delafossite structure)", "metal_structure": "fcc", "model": "A clean film on a clean face, at 0 K. It is strained to a common cell with at least six of its atoms to a layer, and never to a smaller one or a multiple of that, even where the two lattices match, so it usually meets the face at many different sites. The work of adhesion is the work to part them, or twice the metal's surface energy if that is less. The contact angle follows from it by the Young–Dupré equation.", "method": "r²SCAN+rVV10 with PAW at 450 eV, in the DFT code. The learned potential PET-MAD searched for the face's reconstruction and the film's placing, and DFT relaxed the lowest that it found, with the ceramic's lower half held and the film's outer layers rigid. There is no dipole correction. Each material's crystal and surface energy, and an insulator's band edges, were calculated once beforehand, and aren't among this design's timed runs.", "check_against_measurements": {"summary": "No measurement of wetting was found for these crystals, so the values are unchecked. On insulating oxides and halides, the same method's changes were 0.73 J/m² off, against 0.84 for predicting none.", "properties": {}}, "caution": "Some of these results are doubtful; see the notes after them.", "work_of_adhesion_J_per_m2": 2.8, "work_to_part_J_per_m2": 2.8, "work_to_part_before_sides_relax_J_per_m2": 3.01, "work_to_part_by_PET_MAD_J_per_m2": 2.25, "given_back_as_sides_relax_J_per_m2": {"film": 0.1, "ceramic": 0.11}, "contact_angle_degrees": 87, "metal_surface_energy_J_per_m2": 2.67, "ceramic_surface_energy_mean_of_both_faces_J_per_m2": 2.42, "first_layer_above_highest_ceramic_atom_angstrom": 2.06, "first_layer_to_nearest_ceramic_atom": {"Rh–Co": {"least_angstrom": 2.43, "mean_angstrom": 2.99, "film_atoms": 9, "film_atoms_near_the_least": 5, "near_means_within_angstrom": 0.35}, "Rh–Pt": {"least_angstrom": 2.45, "mean_angstrom": 3.09, "film_atoms": 9, "film_atoms_near_the_least": 3, "near_means_within_angstrom": 0.35}, "Rh–O": {"least_angstrom": 2.12, "mean_angstrom": 2.68, "film_atoms": 9, "film_atoms_near_the_least": 3, "near_means_within_angstrom": 0.35}}, "in_the_top_angstrom_of_a_cell_of_the_bare_face": "2 O, 1 Co and 1 Pt", "area_angstrom2": 57.7, "film_principal_strains": [0.0641, -0.031], "angle_as_laid_between_film_shortest_in_plane_bond_and_face_shortest_repeat_degrees": 27.5, "k_mesh": [5, 2, 1], "crystals": ["PtCoO₂ is indexed in R-3m, with a = 2.811 Å, c = 17.763 Å, as DFT relaxed it. It started from the Materials Project's entry mp-19210, which PET-MAD relaxed first."], "structure_relaxed_by_PET_MAD": {"cell_angstrom": [[4.869, 0.0, 0.0], [1.623, 11.842, 0.0], [0.0, 0.0, 26.626]], "elements": ["Co", "Co", "Pt", "Pt", "O", "O", "O", "O", "Co", "Co", "Pt", "Pt", "O", "O", "O", "O", "Co", "Co", "Pt", "Pt", "O", "O", "O", "O", "Co", "Co", "Pt", "Pt", "O", "O", "O", "O", "Co", "Co", "Pt", "Pt", "O", "O", "O", "O", "Co", "Co", "Pt", "Pt", "O", "O", "O", "O", "Rh", "Rh", "Rh", "Rh", "Rh", "Rh", "Rh", "Rh", "Rh", "Rh", "Rh", "Rh", "Rh", "Rh", "Rh", "Rh", "Rh", "Rh", "Rh", "Rh", "Rh", "Rh", "Rh", "Rh", "Rh", "Rh", "Rh", "Rh", "Rh", "Rh", "Rh", "Rh", "Rh", "Rh", "Rh", "Rh"], "positions_angstrom": [[4.06, 2.964, 5.564], [2.437, 8.886, 5.564], [2.437, 0.004, 5.669], [0.814, 5.925, 5.669], [0.752, 3.955, 5.501], [3.998, 9.876, 5.501], [2.497, 1.975, 5.5], [5.743, 7.896, 5.5], [1.624, 2.963, 6.836], [4.87, 8.884, 6.836], [0.002, 0.002, 6.892], [3.248, 5.923, 6.892], [3.232, 3.935, 6.9], [1.609, 9.856, 6.9], [4.885, 1.99, 6.898], [3.262, 7.911, 6.898], [4.058, 2.96, 8.314], [2.435, 8.882, 8.314], [2.435, 0.0, 8.314], [0.812, 5.921, 8.314], [0.812, 3.927, 8.314], [4.058, 9.848, 8.314], [2.435, 1.994, 8.314], [5.681, 7.915, 8.314], [1.637, 2.958, 9.722], [4.854, 8.884, 9.72], [-0.003, 0.002, 9.715], [3.248, 5.92, 9.701], [3.264, 3.914, 9.732], [1.615, 9.841, 9.715], [4.876, 2.006, 9.727], [3.234, 7.924, 9.721], [4.09, 2.958, 11.179], [2.398, 8.894, 11.156], [2.427, 0.002, 11.118], [0.812, 5.926, 11.119], [0.834, 3.933, 11.132], [4.021, 9.851, 11.143], [2.469, 1.997, 11.149], [5.654, 7.917, 11.135], [1.66, 3.03, 12.552], [4.832, 8.83, 12.567], [-0.02, -0.01, 12.421], [3.246, 5.937, 12.379], [3.259, 3.954, 12.539], [1.514, 9.858, 12.475], [4.986, 1.98, 12.526], [3.22, 7.92, 12.53], [5.493, 7.247, 14.542], [7.984, 5.969, 14.832], [5.707, 4.614, 14.537], [5.291, 9.951, 14.704], [7.837, 8.533, 14.553], [5.033, 12.519, 14.624], [7.696, 11.176, 14.662], [9.774, 15.199, 14.576], [7.334, 13.819, 14.639], [6.986, 7.248, 16.814], [4.725, 5.893, 16.816], [7.192, 4.588, 16.823], [6.916, 9.828, 16.778], [4.517, 8.535, 16.775], [6.675, 12.474, 16.796], [9.205, 11.189, 16.806], [6.465, 15.119, 16.774], [8.978, 13.825, 16.725], [8.624, 7.178, 18.939], [6.28, 5.863, 18.939], [3.935, 4.547, 18.939], [8.444, 9.81, 18.939], [6.099, 8.494, 18.939], [8.264, 12.442, 18.939], [5.919, 11.126, 18.939], [8.083, 15.073, 18.939], [5.739, 13.757, 18.939], [5.378, 7.178, 21.126], [7.903, 5.863, 21.126], [5.558, 4.547, 21.126], [5.198, 9.81, 21.126], [7.722, 8.494, 21.126], [5.017, 12.442, 21.126], [7.542, 11.126, 21.126], [9.706, 15.073, 21.126], [7.362, 13.758, 21.126]]}, "structure_relaxed_by_DFT": {"cell_angstrom": [[4.869, 0.0, 0.0], [1.623, 11.842, 0.0], [0.0, 0.0, 26.626]], "elements": ["Co", "Co", "Pt", "Pt", "O", "O", "O", "O", "Co", "Co", "Pt", "Pt", "O", "O", "O", "O", "Co", "Co", "Pt", "Pt", "O", "O", "O", "O", "Co", "Co", "Pt", "Pt", "O", "O", "O", "O", "Co", "Co", "Pt", "Pt", "O", "O", "O", "O", "Co", "Co", "Pt", "Pt", "O", "O", "O", "O", "Rh", "Rh", "Rh", "Rh", "Rh", "Rh", "Rh", "Rh", "Rh", "Rh", "Rh", "Rh", "Rh", "Rh", "Rh", "Rh", "Rh", "Rh", "Rh", "Rh", "Rh", "Rh", "Rh", "Rh", "Rh", "Rh", "Rh", "Rh", "Rh", "Rh", "Rh", "Rh", "Rh", "Rh", "Rh", "Rh"], "positions_angstrom": [[4.06, 2.964, 5.564], [2.437, 8.886, 5.564], [2.437, 0.004, 5.669], [0.814, 5.925, 5.669], [0.752, 3.955, 5.501], [3.998, 9.876, 5.501], [2.497, 1.975, 5.5], [5.743, 7.896, 5.5], [1.624, 2.963, 6.836], [4.87, 8.884, 6.836], [0.002, 0.002, 6.892], [3.248, 5.923, 6.892], [3.232, 3.935, 6.9], [1.609, 9.856, 6.9], [4.885, 1.99, 6.898], [3.262, 7.911, 6.898], [4.058, 2.96, 8.314], [2.435, 8.882, 8.314], [2.435, 0.0, 8.314], [0.812, 5.921, 8.314], [0.812, 3.927, 8.314], [4.058, 9.848, 8.314], [2.435, 1.994, 8.314], [5.681, 7.915, 8.314], [1.639, 2.96, 9.719], [4.86, 8.885, 9.716], [0.002, 0.003, 9.689], [3.255, 5.92, 9.67], [3.264, 3.921, 9.722], [1.616, 9.849, 9.705], [4.879, 1.999, 9.718], [3.243, 7.916, 9.709], [4.094, 2.958, 11.177], [2.41, 8.894, 11.149], [2.436, 0.004, 11.097], [0.825, 5.927, 11.084], [0.835, 3.939, 11.109], [4.038, 9.854, 11.122], [2.466, 1.999, 11.132], [5.668, 7.91, 11.107], [1.664, 3.041, 12.549], [4.849, 8.834, 12.563], [-0.007, -0.016, 12.395], [3.272, 5.945, 12.353], [3.268, 3.95, 12.523], [1.55, 9.846, 12.477], [4.987, 1.983, 12.526], [3.229, 7.933, 12.517], [5.459, 7.252, 14.553], [7.944, 5.976, 14.796], [5.663, 4.625, 14.571], [5.234, 9.958, 14.682], [7.789, 8.545, 14.554], [5.032, 12.518, 14.62], [7.641, 11.212, 14.661], [9.761, 15.201, 14.561], [7.31, 13.845, 14.625], [6.97, 7.248, 16.793], [4.665, 5.906, 16.805], [7.18, 4.591, 16.805], [6.871, 9.829, 16.761], [4.493, 8.537, 16.762], [6.653, 12.475, 16.789], [9.171, 11.19, 16.789], [6.454, 15.131, 16.768], [8.955, 13.831, 16.71], [8.597, 7.185, 18.907], [6.252, 5.869, 18.907], [3.908, 4.553, 18.907], [8.416, 9.816, 18.907], [6.072, 8.5, 18.907], [8.236, 12.448, 18.907], [5.892, 11.132, 18.907], [8.056, 15.08, 18.907], [5.711, 13.764, 18.907], [5.351, 7.185, 21.094], [7.876, 5.869, 21.094], [5.531, 4.553, 21.094], [5.17, 9.816, 21.094], [7.695, 8.501, 21.094], [4.99, 12.448, 21.094], [7.515, 11.132, 21.094], [9.679, 15.08, 21.094], [7.334, 13.764, 21.094]]}, "notes_on_the_results": {"known_limit": "There is no Hubbard U, and no spin unless the metal is a magnet, so the oxide's metal ions at the cut face may be poorly described. "}, "run_times": ["search of a film's placings with PET-MAD (84 atoms): 62 s on 16 vCPUs (AMD EPYC).", "r²SCAN+rVV10 relaxation of a slab, 5 runs (36 to 84 atoms): 35 to 174 s each on 16 vCPUs (AMD EPYC, Intel Xeon)."]}